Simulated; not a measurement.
{"formula": "CaWO4", "space_group": "I4_1/a", "property": "elastic stiffness", "method": {"name": "r²SCAN, from the stresses under strains of about 1% with the atoms relaxed, at 0 K", "program": "dft", "known_error": "In our tests of r²SCAN on semiconductors and insulators without moments, the bulk modulus was typically 6% from the measured one (167 crystals), and the shear modulus 4%, mostly too high (57)."}, "notes": ["The constants are the independent ones, in Voigt's notation, with x along a and y in the plane of a and b.", "The first three moduli are a polycrystal's, as Hill's means of Reuss's and Voigt's bounds, and they give the sound speeds and the Debye temperature. The hydrostatic bulk modulus is a single crystal's, in the limit of zero pressure. The minimum conductivity is Cahill's estimate of what vibrations alone would carry in the same solid fully disordered, at high temperature, and isn't the crystal's.", "An elastically stable crystal can still have unstable vibrations.", "The values leave out spin–orbit coupling.", "The remaining notes are on the crystal's structure and ground state.", "In a wide-gap oxide of Ti, V, Nb, Ta, Mo or W, the gap in r²SCAN is typically 0 to 15% below the measured edge of absorption, by our tests."], "values": {"bulk_modulus_GPa": 84.5, "shear_modulus_GPa": 38.3, "young_modulus_GPa": 99.9, "poisson_ratio": 0.3, "elastically_stable": true, "elastic_constants_GPa": {"C11": 152, "C12": 66.2, "C13": 48.3, "C33": 135, "C44": 33.9, "C66": 42.0, "C16": -18.5}, "density_g_per_cm3": 6.13, "hydrostatic_bulk_modulus_GPa": 84.0, "bulk_modulus_bounds_GPa": [84.0, 85.0], "shear_modulus_bounds_GPa": [36.3, 40.4], "universal_anisotropy_index": 0.58, "bulk_over_shear_modulus": 2.2, "young_moduli_along_x_y_z_GPa": [101, 101, 113], "linear_compressibilities_along_x_y_z_per_TPa": [3.49, 3.49, 4.92], "longitudinal_sound_speed_km_per_s": 4.7, "transverse_sound_speed_km_per_s": 2.5, "mean_sound_speed_km_per_s": 2.79, "debye_temperature_K": 354, "minimum_lattice_thermal_conductivity_W_per_m_K": 0.98}, "measured": ["The measured bulk modulus is 74 ± 7 GPa, at room temperature, by x-ray diffraction under pressure, on a powder (Errandonea et al., arXiv:cond-mat/0504133, 2005).", "The measured elastic constants are C₁₁ = 150.6 GPa, C₁₂ = 65.9 GPa, C₃₃ = 135.6 GPa and C₄₄ = 35.6 GPa, at 4.2 K, from ultrasound velocities (quoted by Hayasaka et al., Solid State Communications, 2007).", "The measured elastic constants are C₁₃ = 56.2 GPa and C₆₆ = 45.1 GPa, at 300 K (quoted by Erba et al., The Journal of Chemical Physics, 2015).", "Crystals usually soften as they warm, so a modulus that is measured at room temperature tends to lie below the true one at 0 K.", "Measured: C11 143.9 GPa (300 K, ultrasound velocities).", "Measured: C11 152.3 GPa (1.5 K, ultrasound velocities).", "Measured: C11 143 GPa (single crystal, 293 K).", "Measured: C12 63.5 GPa (300 K, ultrasound velocities).", "Measured: C12 63.501 GPa (single crystal).", "Measured: C12 62.6 GPa (tetragonal, single crystal, 298 K).", "Measured: C13 50.4 GPa (single crystal, 293 K).", "Measured: C13 39.2 GPa (tetragonal, single crystal, 298 K).", "Measured: C33 128 GPa (single crystal, 293 K).", "Measured: C33 127 GPa (tetragonal, single crystal, 298 K).", "Measured: C33 132.4 GPa (1.5 K, ultrasound velocities).", "Measured: C44 33.7 GPa (scheelite, single crystal, 298 K).", "Measured: C44 34 GPa (single crystal, 293 K).", "Measured: C66 44.9 GPa (single crystal, 293 K).", "Measured: C66 45.07 GPa (300 K, ultrasound velocities).", "Measured: Debye temperature 355 K.", "Measured: Debye temperature 348.1 K (tetragonal, 295 K, from elastic constants, Hill average of single-crystal elastic constants).", "Measured: Poisson's ratio 0.299 (tetragonal, 293 K, Hill average of single-crystal elastic constants).", "Measured: Poisson's ratio 0.29.", "Measured: Young's modulus 96 GPa.", "Measured: bulk modulus 78 GPa.", "Measured: density 6060 kg/m³.", "Measured: density 6.06 g/cm³ (phosphor).", "Measured: density 6.12 g/cm³ (scheelite, X-ray density).", "Measured: longitudinal speed of sound 4.616 km/s (tetragonal, 293 K, Hill average of measured adiabatic single-crystal elastic constants).", "Measured: longitudinal speed of sound 4.553 km/s (tetragonal, 295 K, Hill average of single-crystal elastic constants).", "Measured: longitudinal speed of sound 4.553 km/s (tetragonal, 295 K, Hill average of measured adiabatic single-crystal elastic constants).", "Measured: shear modulus 37.41 GPa (tetragonal, 293 K, Hill average of measured adiabatic single-crystal elastic constants).", "Measured: shear modulus 37.18 GPa (tetragonal, 295 K, Hill average of single-crystal elastic constants).", "Measured: shear modulus 37.4 GPa (scheelite, single crystal, 298 K, isotropic average).", "Measured: transverse speed of sound 2.466 km/s (tetragonal, 293 K, Hill average of single-crystal elastic constants).", "Measured: transverse speed of sound 2.472 km/s (tetragonal, 293 K, Hill average of measured adiabatic single-crystal elastic constants)."], "structure": {"origin_choice": 2, "cell": {"a": 5.243, "c": 11.341}, "sites": [["Ca", "4a", 0, 0.25, 0.125], ["W", "4b", 0, 0.25, 0.625], ["O", "16f", 0.1535, 0.0087, 0.711]], "relaxed_in": "r²SCAN", "starting_structure": "a calculated one from the Materials Project"}, "ground_state": {"method": "r²SCAN", "program": "dft", "energy_above_hull_meV_per_atom": 0, "magnetic_order": "none"}, "notes_on_the_results": {"notes": ["The remaining notes are on the crystal's structure and ground state.", "The crystal's relaxation began in space group C2/c with 12 atoms in the primitive cell, and ended within 0.03 Å of the higher symmetry of space group I4_1/a.", "An estimate puts this formula's other structure higher. It rests on a stored DFT result in the DFT code's r²SCAN+rVV10, shifted by a fit to the scale of the DFT code's r²SCAN. Only the shift depends on a structure that a learned potential relaxed."]}, "run_times": {"this_property": ["r²SCAN relaxation in a fixed cell for the elastic constants, 5 runs (12 atoms, 128 k-points): from 6 s (1 step) to 20 s (6 steps) on 16 vCPUs (AMD EPYC), summing to 69 s."]}}